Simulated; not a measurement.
{"formula": "Rb2AgTaSe4", "space_group": "Fddd", "property": "electric field gradients and quadrupole couplings", "method": {"name": "r²SCAN+rVV10", "program": "dft", "known_error": "In our tests on 74 crystals, 83 quadrupole couplings of various elements lay typically 10% from the measured ones, and within 25% four times in five, though small ones can be far off."}, "notes": ["The gradients are for atoms at rest. Vzz is the tensor's principal value of largest size. A coupling is the size of eQVzz/h, for the isotope's tabulated quadrupole moment Q (Stone, IAEA, INDC(NDS)-0833, 2021).", "Spin–orbit coupling is left out, which can move the gradients at and beside Ta. In our tests it moved some heavy elements' by next to nothing, and Bi's in Bi₂Se₃ by over half.", "The remaining notes are on the crystal's structure and ground state.", "r²SCAN+rVV10 puts Cu's and Ag's filled d levels too high, so such a compound's gap is typically 0.6 to 1.1 eV too narrow, and can close."], "structure": {"origin_choice": 2, "cell": {"a": 6.084, "b": 13.824, "c": 24.106}, "sites": [["Rb", "16g", 0.125, 0.125, 0.4435], ["Ag", "8a", 0.125, 0.125, 0.125], ["Ta", "8b", 0.125, 0.125, 0.625], ["Se", "32h", 0.0943, 0.2714, 0.9337]], "relaxed_in": "r²SCAN+rVV10", "starting_structure": "a guess, made by putting other elements into a known structure and scaling its cell"}, "values": {"sites": {"Rb": {"Vzz_1e21_V_per_m2": 1.41, "asymmetry": 0.1, "Vzz_axis": "at 78° to its shortest bond (to Se)", "isotope": "87Rb", "quadrupole_coupling_size_MHz": 4.55, "highest_NQR_line_MHz": 2.28}, "Ag": {"Vzz_1e21_V_per_m2": -4.61, "asymmetry": 0.21}, "Ta": {"Vzz_1e21_V_per_m2": -4.34, "asymmetry": 0.19, "isotope": "181Ta", "quadrupole_coupling_size_MHz": 333, "highest_NQR_line_MHz": 71.0}, "Se": {"Vzz_1e21_V_per_m2": 10.4, "asymmetry": 0.37}}}, "ground_state": {"method": "r²SCAN+rVV10", "program": "dft", "energy_above_hull_meV_per_atom": 0, "magnetic_order": "none"}, "notes_on_the_results": {"notes": ["Among the atoms of Rb, Vzz lies along 2 different directions."]}, "run_times": {"this_property": ["r²SCAN+rVV10 single point with electric field gradients (16 atoms, 80 k-points): 16 s on 16 vCPUs (Intel Xeon)."]}}